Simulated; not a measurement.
{"formula": "LiIrTl2H6", "space_group": "P-3m1", "property": "relaxed structure and formation energy", "method": {"name": "r²SCAN", "program": "our DFT code", "known_error": "On compounds other than oxides and halides in our tests, it missed measured formation enthalpies by 0.06 eV per atom and volumes by 1.6% on average. Its competing phases and elements may have used any of our builds. Put on one zero, their energies agreed within 0.13 meV per atom in nine of ten, but about one magnetic run in fifty ended in another state."}, "notes": ["A learned potential took the relaxation's first steps, and DFT finished it. No distortion of lower symmetry was looked for, except any that an order of spins or orbitals brings, so the crystal may be unstable against one.", "The values with spin–orbit coupling rest on a further run, with no atom moved. All the others leave it out. In our tests on six compounds, our DFT code and VASP differed by 0.01 eV per atom on average in the coupling's effect on the formation energy.", "The hull is built from a list of measured and predicted phases of these elements, in the same method. Most of those were relaxed by a learned potential and then loosely by DFT, which in a few left the potential's cell as it was.", "In our tests the cohesive energies of 22 transition metals missed by 0.4 eV per atom on average, and a compound carries its elements' errors in proportion.", "Without spin–orbit coupling, which lowers free atoms of Tl, Pb, Bi and Po, the cohesive energy is too high.", "The formation energy leaves out zero-point energy, which matters with so much hydrogen.", "The formation energy is relative to bcc Li, fcc Ir, hcp Tl and H₂ molecules.", "Our list of phases has no other structure of this formula, so none was compared.", "The gap in r²SCAN is typically 20 to 30% too narrow, by our tests."], "values": {"formation_energy_eV_per_atom": -0.173, "energy_above_hull_meV_per_atom": 8, "cohesive_energy_eV_per_atom": 2.86, "band_gap_eV": 2.13, "gap_is_direct": false, "least_direct_gap_eV": 2.62, "density_g_per_cm3": 7.61, "volume_Å3_per_atom": 13.4, "magnetic_order": "none", "formation_energy_with_spin_orbit_eV_per_atom": -0.144, "band_gap_with_spin_orbit_eV": 2.1, "least_direct_gap_with_spin_orbit_eV": 2.47, "dimensions_of_bonding": 3, "is_polar": false, "nearest_neighbours_Å": {"Ir–H": 1.67, "Li–H": 2.06, "Tl–H": 2.81}, "neighbours": {"Li": "6 H at 2.06 Å", "Ir": "6 H at 1.67 Å [IrH₆ octahedron]", "Tl": "12 H (6 at 2.81, 3 at 2.90 and 3 at 3.33 Å)", "H": "1 Ir at 1.67 Å, 1 Li at 2.06 Å and 4 Tl (2 at 2.81, 1 at 2.90 and 1 at 3.33 Å)"}, "shortest_distances_of_other_pairs_Å": {"Li–Ir": 2.5, "Li–Tl": 3.44, "Ir–Tl": 3.45}, "lowest_mixture_of_other_formulas": [{"formula": "Li2IrH7", "space_group": "P4_2nm", "share_of_atoms": 0.5, "formation_energy_eV_per_atom": -0.361, "structure_is_from": "our own calculations"}, {"formula": "H2", "share_of_atoms": 0.25}, {"formula": "Tl", "share_of_atoms": 0.2}, {"formula": "Ir", "share_of_atoms": 0.05}], "energy_above_that_mixture_meV_per_atom": 8}, "structure": {"cell": {"a": 5.557, "c": 5.008}, "sites": [["Li", "1a", 0, 0, 0], ["Ir", "1b", 0, 0, 0.5], ["Tl", "2d", "1/3", "2/3", 0.2466], ["H", "6i", 0.1421, 0.8579, 0.693]], "relaxed_in": "r²SCAN", "before_relaxation": {"source": "a calculated one, made by putting other elements into a structure from the Materials Project or the Crystallography Open Database and relaxing it with the learned potential PET-OMat", "space_group": "P-3m1", "cell": {"a": 5.712, "c": 5.054}, "sites": [["Li", "1a", 0, 0, 0], ["Ir", "1b", 0, 0, 0.5], ["Tl", "2d", "1/3", "2/3", 0.2689], ["H", "6i", 0.1389, 0.8611, 0.6945]]}}, "notes_on_the_results": {"notes": ["Through its 6 H, Li shares faces with 2 Ir and 6 Tl, and corners with 6 Tl. Through its 6 H, Ir shares faces with 2 Li and 6 Tl, and corners with 6 Tl. Through its 12 H, Tl shares faces with 3 Li, 3 Ir and 8 Tl, and corners with 3 Li, 3 Ir and 6 Tl.", "No moments survive from a start with parallel spins.", "The band gap is indirect, from M to L. The least direct gap lies at L."]}, "run_times": {"relaxation_and_ground_state": ["Our DFT code, r²SCAN single point, 2 runs (10 atoms): 4 s (80 k-points, spin-polarised) and 5 s (48 k-points) on 4 vCPUs (AMD EPYC).", "Our DFT code, r²SCAN relaxation (10 atoms, 80 k-points, 8 steps): 6 s on 4 vCPUs (AMD EPYC).", "Our DFT code, r²SCAN relaxation (10 atoms, 384 k-points, 2 steps): 5 s on 16 vCPUs (AMD EPYC).", "Our DFT code, r²SCAN single point with band energies, 2 runs (10 atoms, 80 k-points): 5 s (bands at 30 k-points) and 6 s (bands at 74 k-points) on 4 vCPUs.", "Our DFT code, r²SCAN+SOC single point with band energies (10 atoms, 48 k-points, bands at 10 k-points): 10 s on 4 vCPUs (Intel Xeon).", "Together these used 3.7 vCPU-minutes."]}}